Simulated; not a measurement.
{"formula": "Sr2YbOsO6", "space_group": "P2_1/c", "property": "magnetic ground state among collinear orders", "method": {"name": "r²SCAN", "program": "dft", "known_error": "On compounds of Ce, Yb and the actinides in our tests, it told rightly whether a magnet has a net moment or is an antiferromagnet in 29 of 41, and gave moments to 30 of 43 that have no magnetic order. Its competing phases and elements may have used any of our builds. Put on one zero, their energies agreed within 0.13 meV per atom in nine of ten, but about one magnetic run in fifty ended in another state."}, "notes": ["The moments are spins alone, and a site's is that within a sphere whose radius is about 0.4 of its atom's shortest bond. That holds only a third to three quarters of a 4d or 5d ion's spin.", "A label such as O1 counts that element's sites, in the structure's order.", "The values with spin–orbit coupling rest on a further run, with no atom moved and the spins started along c. All the others leave it out.", "r²SCAN binds trivalent Yb too weakly, by about 0.6 eV for each Yb atom beyond its usual error, and divalent YbCl₂ by 0.4, in our tests against measurement. It also puts Yb's filled 4f levels too high, which narrows the gap of a compound of divalent Yb or closes it.", "Beside the open 4f shell of trivalent Ce, Eu or Yb, the gap in r²SCAN usually opens at the 4f levels, and was 4 to 8 times too narrow in our tests on five oxides.", "The magnetic orders were compared without spin–orbit coupling, which is strong on Os, and can change which is lowest."], "caution": "Some of these results are doubtful; see the notes after them.", "values": {"magnetic_order": "antiferromagnetic", "kind_of_order_is_decided_in_this_method": true, "net_moment_μB_per_formula_unit": 0.0, "site_moments_μB": {"Yb": [0.86, -0.86], "Os": [1.32, -1.32], "O1": [0.11, -0.11], "O2": [0.09, -0.09], "O3": [0.09, -0.09]}, "with_spin_orbit": {"sizes_of_spin_moments_μB": {"Yb": 0.79, "Os": 1.27}}, "without_it_on_the_same_k_points": {"sizes_of_spin_moments_μB": {"Yb": 0.86, "Os": 1.32}}, "list_of_orders": [{"order": "the ground state's order (spins opposed in 2/3 of the Os–Os pairs at 5.75 Å, 2/3 of the Yb–Yb pairs at 5.75 Å and 2/3 of the Os–Yb pairs at 4.08 Å)", "energy_meV_per_magnetic_atom": -55}, {"order": "spins opposed in 2/3 of the Os–Os pairs at 5.75 Å, 2/3 of the Yb–Yb pairs at 5.75 Å and half of the Os–Yb pairs at 4.08 Å", "energy_meV_per_magnetic_atom": -53}, {"order": "spins opposed in 2/3 of the Os–Os pairs at 5.75 Å, none of the Yb–Yb pairs at 5.75 Å and half of the Os–Yb pairs at 4.08 Å", "energy_meV_per_magnetic_atom": -48}, {"order": "spins opposed in all of the Os–Os pairs at 5.75 Å, all of the Yb–Yb pairs at 5.75 Å and half of the Os–Yb pairs at 4.08 Å", "energy_meV_per_magnetic_atom": -42}, {"order": "Os opposed to Yb (spins opposed in none of the Os–Os pairs at 5.75 Å, none of the Yb–Yb pairs at 5.75 Å and all of the Os–Yb pairs at 4.08 Å)", "energy_meV_per_magnetic_atom": -35}, {"order": "parallel spins", "energy_meV_per_magnetic_atom": 0}]}, "structure": {"cell": {"a": 5.749, "b": 5.782, "c": 9.957, "beta": 125.15}, "sites": [["Sr", "4e", 0.2568, 0.0308, 0.7505], ["Yb", "2a", 0, 0, 0], ["Os", "2d", 0.5, 0, 0.5], ["O", "4e", 0.1961, 0.0146, 0.2644], ["O", "4e", 0.2665, 0.7029, 0.0353], ["O", "4e", 0.3351, 0.2301, 0.036]], "relaxed_in": "r²SCAN", "starting_structure": "a guess, made by putting other elements into another crystal's structure, and relaxing or resizing it with learned potentials"}, "ground_state": {"method": "r²SCAN", "program": "dft", "energy_above_hull_meV_per_atom": 0}, "notes_on_the_results": {"notes": ["By their coarse meshes of k-points, the list's energies can be several meV off.", "Os spins are opposed in 4/5 of the Os–Os pairs at 5.76 Å and in none at 5.78 Å. Yb spins are opposed in 4/5 of the Yb–Yb pairs at 5.76 Å and in none at 5.78 Å. The spins form alternating (010) layers, 2.9 Å apart.", "This is the lowest state found from 20 collinear starts. The list's distances and energies, per Yb or Os atom, are from rougher runs with fewer k-points, on the structure relaxed from parallel spins. With the two compared states relaxed and with the full k-points, this state lies 56 meV per Yb or Os atom below parallel spins. The list leaves out further states, from −47 up."]}}